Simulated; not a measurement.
{"formula": "Co2MnSi", "space_group": "Fm-3m", "property": "magnetic ground state among collinear orders", "method": {"name": "r²SCAN", "program": "dft", "known_error": "On metals of V to Ni other than oxides and halides in our tests, it told rightly whether a magnet has a net moment or is an antiferromagnet in 82 of 96, made strong magnets' net moments 14% too large on average, and gave moments to 13 of 22 that have no magnetic order."}, "notes": ["The moments are spins alone, and a site's is that within a sphere whose radius is about 0.4 of its atom's shortest bond.", "The polarisation is averaged over about 0.1 eV.", "r²SCAN can give a metal moments that are too large, or that the real one lacks, and can choose the wrong order."], "caution": "Some of these results are doubtful; see the notes after them.", "structure": {"cell": {"a": 5.584}, "sites": [["Co", "8c", 0.25, 0.25, 0.25], ["Mn", "4a", 0, 0, 0], ["Si", "4b", 0.5, 0.5, 0.5]], "relaxed_in": "r²SCAN", "starting_structure": "a calculated one from the Materials Project"}, "values": {"magnetic_order": "ferromagnetic", "kind_of_order_is_decided_in_this_method": true, "net_moment_μB_per_formula_unit": 5.0, "magnetisation_T": 1.34, "site_moments_μB": {"Co": 1.08, "Mn": 3.08, "Si": -0.07}, "spin_polarisation_at_fermi_level_percent": 100, "whole_band_gap_of_the_insulating_spin_eV": 1.65, "list_of_orders": [{"order": "parallel spins", "energy_meV_per_magnetic_atom": 0}, {"order": "spins opposed in 1/4 of the Co–Mn pairs at 2.42 Å and 1/3 of the Co–Co pairs at 2.79 Å", "energy_meV_per_magnetic_atom": 152}, {"order": "spins opposed in 1/4 of the Co–Mn pairs at 2.42 Å and half of the Co–Co pairs at 2.79 Å", "energy_meV_per_magnetic_atom": 192}]}, "measured": ["The measured magnetic order is ferromagnetic, at 4 K, by neutron diffraction, on a powder (Ahmed et al., arXiv:1808.05743, 2018).", "The measured net moment is 4.97 μB per formula unit, at 5 K, by SQUID magnetometry, on a polycrystal (Balke et al., arXiv:cond-mat/0606108, 2006).", "A real order can be non-collinear, or repeat over a longer distance than any of the few arrangements that are calculated.", "A measured moment includes the orbital part, which a calculation without spin–orbit coupling leaves out.", "Measured: ordered moment 0.75 μB (Heusler, for Co).", "Measured: ordered moment 3.57 μB (Heusler, for Mn).", "Measured: ordered moment 3.6 μB (L21, for Mn).", "Measured: saturation magnetisation 1.256 T (L21).", "Measured: saturation magnetisation 1.282 T (bulk).", "Measured: saturation moment per atom 1.242 μB (L2_1 Heusler, 5 K, SQUID magnetometry).", "Measured: saturation moment per atom 1.25 μB (Heusler L2_1, low temperature magnetometry).", "Measured: saturation moment per atom 1.235 μB (polycrystal, 4.2 K, magnetisation at 70 kOe)."], "ground_state": {"method": "r²SCAN", "program": "dft", "energy_above_hull_meV_per_atom": 0}, "notes_on_the_results": {"notes": ["By their coarse meshes of k-points, the list's energies can be several meV off.", "This is the lowest state found from eight collinear starts. The list's distances and energies, per Co or Mn atom, are from rougher runs with fewer k-points, on the structure relaxed from parallel spins. With the two compared states relaxed and with the full k-points, the best other state of short period lies 182 meV per Co or Mn atom higher. An order that turns over less often, as with two layers up and two down, lies closer to parallel spins, at +152 meV per Co or Mn atom in the rougher runs, but isn't counted as the best other state. The list leaves out further states, from +219 up.", "It is a half-metal, with its gap in the minority spin."]}}